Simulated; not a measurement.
{"series": "Loss of a proton from Hf(IV) with 1 × acetate, at a net charge of q", "what_changes": "the net charge q, by protons", "about": "These values are gathered from the members' own records, and the series may have further members that aren't given here. A pair of members is compared in the methods that have both. The methods disagree on it if two put it in opposite orders, each by more than any stated margin, and it's otherwise too close to tell if one is within that margin. Signs are counted likewise. A percentage is null where the mean size is within the margin. Agreement between methods doesn't show that they're right.", "quantities": [{"quantity": "pKa, with 12 outer waters", "methods_and_checks": ["Single points in def2-TZVPD and SMD water, with any CCSD(T) in a local approximation (DLPNO) and near its basis limit, on B3LYP-D4's structures and vibrations of the lowest forms that a learned potential proposed, at 25 °C. Any CCSD(T) has ωB97M-V's outer waters. All methods share their arrangements, which scatter by about 6 kJ/mol a solute, so small differences between members may be chance. Against 183 pKa values of complexes and oxoacids that were measured, or follow from measured constants, ωB97M-V's values with 12 outer waters were 1.6 powers of ten off on average (26% of their mean size), with a mean error of −0.3. The other methods' average misses were: PBE0-D3(BJ) 2.2, r²SCAN-D4 2.6, CCSD(T) 2.1 (on 81). Between like-charged cases that differ only in the ion or the ligand, the 1548 changes were off by 55% of their measured mean size, and 90% of the 1221 of a power of ten or more had the right sign. Within one oxidation state, the 563 changes were off by 80% of their measured mean size, and 85% of the 362 of a power of ten or more had the right sign. The check of ωB97M-V, whose marks were 2 powers of ten, 50% and 85%, was missed. "], "members": [{"member": "q = +2", "note": "[Hf(C₂H₃O₂)(OH)(H₂O)₄]²⁺ + H₂O ⇌ [Hf(C₂H₃O₂)(OH)₂(H₂O)₄]⁺ + H⁺.", "ωB97M-V": 3.7, "PBE0-D3(BJ)": 4.3, "r²SCAN-D4": 2.4, "CCSD(T)": 4.8}, {"member": "q = 0", "note": "[Hf(C₂H₃O₂)(OH)₃(H₂O)₃] ⇌ [Hf(C₂H₃O₂)(OH)₄(H₂O)]⁻ + H₂O + H⁺.", "ωB97M-V": 6.6, "PBE0-D3(BJ)": 3.6, "r²SCAN-D4": 5.3}], "agreement": {"margin": 0.5, "all methods": {"on_each_member's_sign": {"agree": 2, "disagree": 0}, "on_each_pair's_order": {"agree": 0, "disagree": 1}}, "PBE0-D3(BJ) against ωB97M-V": {"on_each_member's_sign": {"agree": 2, "disagree": 0}, "on_each_pair's_order": {"agree": 0, "disagree": 1}, "mean_difference": -1.2, "mean_absolute_difference_as_percent_of_the_mean_size": 35.0, "mean_absolute_difference_in_changes_between_members_as_percent_of_their_mean_size": 124.1}, "r²SCAN-D4 against ωB97M-V": {"on_each_member's_sign": {"agree": 2, "disagree": 0}, "on_each_pair's_order": {"agree": 1, "disagree": 0}, "mean_difference": -1.3, "mean_absolute_difference_as_percent_of_the_mean_size": 25.2, "mean_absolute_difference_in_changes_between_members_as_percent_of_their_mean_size": 0.0}}}, {"quantity": "pKa, with no outer waters", "methods_and_checks": ["Single points in def2-TZVPD and SMD water, with any CCSD(T) in a local approximation (DLPNO) and near its basis limit, on B3LYP-D4's structures and vibrations of the lowest forms that a learned potential proposed, at 25 °C. Each species' form was chosen by ωB97M-V, allowing for outer waters, and so needn't be its lowest without them, or in another method. Against 184 pKa values of complexes and oxoacids that were measured, or follow from measured constants, ωB97M-V's values with no outer waters were 3.7 powers of ten off on average (61% of their mean size), with a mean error of −1.6. The other methods' average misses were: PBE0-D3(BJ) 3.7, r²SCAN-D4 3.6, LC-ωPBE-D3(BJ) 3.8, CCSD(T) 4.3 (on 98). Between like-charged cases that differ only in the ion or the ligand, the 1583 changes were off by 91% of their measured mean size, and 87% of the 1256 of a power of ten or more had the right sign. Within one oxidation state, the 564 changes were off by 118% of their measured mean size, and 85% of the 363 of a power of ten or more had the right sign. The check of ωB97M-V, whose marks were 2 powers of ten, 50% and 85%, was missed. "], "members": [{"member": "q = +2", "note": "[Hf(C₂H₃O₂)(OH)(H₂O)₄]²⁺ + H₂O ⇌ [Hf(C₂H₃O₂)(OH)₂(H₂O)₄]⁺ + H⁺.", "ωB97M-V": 0.3, "PBE0-D3(BJ)": 3.9, "r²SCAN-D4": 1.2, "LC-ωPBE-D3(BJ)": 4.3, "CCSD(T)": 3.0}, {"member": "q = 0", "note": "[Hf(C₂H₃O₂)(OH)₃(H₂O)₂] ⇌ [Hf(C₂H₃O₂)(OH)₄(H₂O)]⁻ + H⁺.", "ωB97M-V": 6.1, "PBE0-D3(BJ)": 8.9, "r²SCAN-D4": 7.5, "LC-ωPBE-D3(BJ)": 8.8, "CCSD(T)": 8.1}], "agreement": {"margin": 0.5, "all methods": {"on_each_member's_sign": {"agree": 1, "disagree": 0, "too_close_to_tell": 1}, "on_each_pair's_order": {"agree": 1, "disagree": 0}}, "PBE0-D3(BJ) against ωB97M-V": {"on_each_member's_sign": {"agree": 1, "disagree": 0, "too_close_to_tell": 1}, "on_each_pair's_order": {"agree": 1, "disagree": 0}, "mean_difference": 3.2, "mean_absolute_difference_as_percent_of_the_mean_size": 100.0, "mean_absolute_difference_in_changes_between_members_as_percent_of_their_mean_size": 13.8}, "r²SCAN-D4 against ωB97M-V": {"on_each_member's_sign": {"agree": 1, "disagree": 0, "too_close_to_tell": 1}, "on_each_pair's_order": {"agree": 1, "disagree": 0}, "mean_difference": 1.15, "mean_absolute_difference_as_percent_of_the_mean_size": 35.9, "mean_absolute_difference_in_changes_between_members_as_percent_of_their_mean_size": 8.6}, "LC-ωPBE-D3(BJ) against ωB97M-V": {"on_each_member's_sign": {"agree": 1, "disagree": 0, "too_close_to_tell": 1}, "on_each_pair's_order": {"agree": 1, "disagree": 0}, "mean_difference": 3.35, "mean_absolute_difference_as_percent_of_the_mean_size": 104.7, "mean_absolute_difference_in_changes_between_members_as_percent_of_their_mean_size": 22.4}, "CCSD(T) against ωB97M-V": {"on_each_member's_sign": {"agree": 1, "disagree": 0, "too_close_to_tell": 1}, "on_each_pair's_order": {"agree": 1, "disagree": 0}, "mean_difference": 2.35, "mean_absolute_difference_as_percent_of_the_mean_size": 73.4, "mean_absolute_difference_in_changes_between_members_as_percent_of_their_mean_size": 12.1}}}]}